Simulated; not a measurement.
{"formula": "CoNiPd", "space_group": "C2/m", "property": "Bader charges", "method": {"name": "r²SCAN, with Bader's analysis of the density", "program": "our DFT code", "known_error": "In our tests on over 100 crystals, our DFT code's and VASP's mean charges of an element differed by 0.01 e in the median, and by about 0.3 e at most, in perchlorates, where our DFT code's match a calculation with all the electrons."}, "notes": ["A Bader charge is not an oxidation state: in a salt it's usually smaller, and in an alloy it also counts how the atoms share the space.", "Our own script averages the atoms' charges, and gives any maximum of the density on a bond between two like atoms of a non-metal or metalloid to those atoms.", "Electrons between the atoms, as in an electride, count as an atom's unless the density has a maximum there.", "The remaining notes are on the crystal's structure and ground state.", "r²SCAN puts the magnetic metals Cr, Fe and Co too low in energy beside many of their compounds, so one that has been made can seem unstable, most of all where that element is among its competing phases.", "r²SCAN can give a metal moments that are too large, or that the real one lacks, and can choose the wrong order."], "structure": {"cell": {"a": 11.09, "b": 2.604, "c": 5.231, "beta": 104}, "sites": [["Co", "4i", 0.0004, 0, 0.2187], ["Ni", "4i", 0.3351, 0, 0.9194], ["Pd", "4i", 0.343, 0, 0.4164]], "relaxed_in": "r²SCAN", "starting_structure": "a calculated one from the Alexandria database"}, "values": {"mean_charges_e": {"Co": 0.3, "Ni": 0.04, "Pd": -0.34}, "mean_basin_volumes_Å3": {"Co": 10.5, "Ni": 11.2, "Pd": 15.0}}, "ground_state": {"method": "r²SCAN", "program": "our DFT code", "energy_above_hull_meV_per_atom": 51, "magnetic_order": "ferromagnetic"}, "run_times": {"this_property": ["Our DFT code, r²SCAN single point with Bader charges (6 atoms, 1,280 k-points, spin-polarised): 66 s on 16 vCPUs (AMD EPYC)."]}}